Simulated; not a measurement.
{"formula": "K4Cu3PdF12", "space_group": "P4_2/mmc", "property": "electric field gradients and quadrupole couplings", "method": {"name": "r²SCAN+U (U = 3 eV on Cu)", "program": "dft", "known_error": "In our tests on 74 crystals, none a known magnet or with a U, 83 quadrupole couplings lay typically 10% from the measured ones, but small ones can be far off, and in four salts with nearly degenerate d orbitals Fe's Mössbauer splittings were mostly 1.6 to 3 times too large."}, "notes": ["The gradients are for atoms at rest. Vzz is the tensor's principal value of largest size. A coupling is the size of eQVzz/h, for the isotope's tabulated quadrupole moment Q (Stone, IAEA, INDC(NDS)-0833, 2021). A site's number counts its element's sites in the structure's order.", "The gradients are those of the magnetic state, whose order, uneven filling of the orbitals or slight distortion can give a site a gradient or an asymmetry that the structure's symmetry forbids. Where it makes a site's atoms differ, the largest is given. An NQR line leaves out the hyperfine field of that order, which would split it.", "The remaining notes are on the crystal's structure and ground state.", "r²SCAN+U can choose the wrong magnetic order, or give one to a crystal that really has none.", "Where Cu is beyond divalent, the gap and the moments can be false: r²SCAN with a U gave both to LaCuO₃, whose films are paramagnetic metals (Wang et al., arXiv:2504.07369, 2025).", "With a U, an order of the d orbitals can distort a crystal far more than it really does."], "caution": "Some of these results are doubtful; see the notes after them.", "structure": {"cell": {"a": 8.241, "c": 8.119}, "sites": [["K", "8n", 0.2453, 0.2453, 0.25], ["Cu", "2a", 0, 0, 0], ["Cu", "2b", 0.5, 0.5, 0], ["Cu", "2c", 0, 0.5, 0], ["Pd", "2d", 0, 0.5, 0.5], ["F", "2e", 0, 0, 0.25], ["F", "2f", 0.5, 0.5, 0.25], ["F", "4i", 0, 0.5, 0.2366], ["F", "4j", 0.249, 0, 0], ["F", "4k", 0.2684, 0.5, 0.5], ["F", "4l", 0.2293, 0, 0.5], ["F", "4m", 0.2336, 0.5, 0]], "relaxed_in": "r²SCAN+U (U = 3 eV on Cu)", "starting_structure": "a calculated one from the Alexandria database"}, "values": {"sites": {"K": {"Vzz_1e21_V_per_m2": 0.7, "asymmetry": 0.12, "isotope": "39K", "quadrupole_coupling_size_MHz": 1.01, "highest_NQR_line_MHz": 0.508}, "Cu1": {"Vzz_1e21_V_per_m2": 27.4, "asymmetry": 0.25, "Vzz_axis": "at right angles to c (towards a neighbouring F)", "isotope": "63Cu", "quadrupole_coupling_size_MHz": 146, "highest_NQR_line_MHz": 73.6}, "Cu2": {"Vzz_1e21_V_per_m2": 23.8, "asymmetry": 0.83, "Vzz_axis": "at right angles to c (towards a neighbouring F)", "isotope": "63Cu", "quadrupole_coupling_size_MHz": 127, "highest_NQR_line_MHz": 70.2}, "Cu3": {"Vzz_1e21_V_per_m2": -23.8, "asymmetry": 0.0, "Vzz_axis": "at right angles to c", "isotope": "63Cu", "quadrupole_coupling_size_MHz": 126, "highest_NQR_line_MHz": 63.2}, "Pd": {"Vzz_1e21_V_per_m2": null}, "F1": {"Vzz_1e21_V_per_m2": 9.22, "asymmetry": 0.0}, "F2": {"Vzz_1e21_V_per_m2": 11.9, "asymmetry": 0.0}, "F3": {"Vzz_1e21_V_per_m2": 14.0, "asymmetry": 0.04}, "F4": {"Vzz_1e21_V_per_m2": 11.8, "asymmetry": 0.0}, "F5": {"Vzz_1e21_V_per_m2": 14.3, "asymmetry": 0.02}, "F6": {"Vzz_1e21_V_per_m2": 10.2, "asymmetry": 0.01}, "F7": {"Vzz_1e21_V_per_m2": 10.7, "asymmetry": 0.05}}}, "ground_state": {"method": "r²SCAN+U", "program": "dft", "energy_above_hull_meV_per_atom": 15, "magnetic_order": "antiferromagnetic", "kind_of_order_is_decided_in_this_method": null}, "notes_on_the_results": {"notes": ["In 10²¹ V/m², Vzz comes out as −10.1 (asymmetry 0.82) at Pd. That isn't given as a value, since it's what is left of large parts that cancel, on which our codes have disagreed.", "By Löwdin's projections, Cu1's d orbitals hold 9.15 electrons, and dxy + dx²−y² − (dxz + dyz)/2 − dz² is +0.77, with z along the axis of Vzz; Cu2's d orbitals hold 9.17 electrons, and dxy + dx²−y² − (dxz + dyz)/2 − dz² is +0.68, with z along the axis of Vzz; Cu3's d orbitals hold 9.18 electrons, and dxy + dx²−y² − (dxz + dyz)/2 − dz² is −0.75, with z along the axis of Vzz. These counts move charge from anions to cations, so they compare only between sites with like neighbours, and to about 0.03 electron. A positive imbalance makes Vzz more positive, but uneven p orbitals, which aren't counted, often outweigh it.", "Where the asymmetry is near 1, Vzz's sign and axis say little.", "The remaining notes are on the crystal's structure and ground state.", "The crystal's relaxation began in space group Im-3m with 20 atoms in the primitive cell, and didn't keep that symmetry.", "In rougher runs, whose k-points may differ, another magnetic order lies only 1.0 meV per Cu or Pd atom above the one that is given, and has a gap in r²SCAN+U that is about 0.4 eV narrower.", "The electrons with a U may settle in several states, and this is the lowest that a search found in this cell.", "The crystal has moments on Pd, which has no U, and in our tests on such compounds the gap in r²SCAN+U was typically a third of HSE06's."]}, "run_times": {"this_property": ["r²SCAN+U single point with electric field gradients (40 atoms, 5×5×5 k-mesh, spin-polarised): 2.9 min on 16 vCPUs (Intel Xeon).", "r²SCAN+U single point (40 atoms, 5×5×5 k-mesh, spin-polarised): 4.5 min on 16 vCPUs (Intel Xeon).", "Together these used 2.0 vCPU-hours."]}}